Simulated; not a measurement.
{"film": "amorphous Ga–Zn oxide (Ga:Zn = 5:1)", "defect": "one H in an oxygen vacancy", "method": "Plane-wave PAW DFT in VASP 6.6.1, with the potentials In_d, Ga_d_GW, Zn, O and H, at 450 eV, in a periodic amorphous cell of about 72 metal atoms, made self-consistent at the one k-point (¼, ¼, ¼). Each run begins with a rough one in PBEsol, which in a charged cell gives a BRMIX warning, as it starts from neutral atoms. Every run is a single point at a structure that r²SCAN relaxed in our DFT code, in a cell that a learned potential had quenched. A defect's structure is a minimum from a search about one site. It needn't be the lowest there, nor its charge the stable one. The cell has one defect for about 100 O, and a uniform background cancels any charge. Its O are matched to the perfect film's by the least movement, which also names any vacant site, and a distance from the defect is from the nearest of that site and its H. r²SCAN and LAK are meta-GGAs, and HSE06 is a screened hybrid. A quadrupole coupling, as NMR sees it, is C_Q = eQV_zz/h, where V_zz is the largest principal value in size of the electric field gradient at the nucleus, with the atoms at rest and no spin. η is that tensor's asymmetry, from 0 to 1, and near 1 the sign of C_Q means little. Q is 2.85783 for ²H, −25.58 for ¹⁷O, 772 for ¹¹⁵In, 107 for ⁷¹Ga and 122 for ⁶⁷Zn, in mb (Pyykkö, Mol. Phys. 116, 1328, 2018), the last good to 8%. The cores are frozen, so their polarisation is left out. The atoms described are any H, any hydroxyl's O, the nearest metal to any H on metal and, where electrons are trapped, the nearby metal or pair of metals whose spheres gain most s electrons in r²SCAN. Beside an H, those must also match the metals that hold the electrons in our DFT code. If that leaves no O or no metal, the most changed one is added, which is that within 4 Å whose 1s level the defect moves most, up or down. In, Ga and Zn count as bonded to O within 2.65, 2.35 and 2.5 Å, and to H within 2.45, 2.2 and 2.25, and H to O within 1.3.", "film's_making": "The film is modelled by 8 cubic, periodic and stoichiometric cells of 174 atoms, with no surface and no hydrogen of their own. A learned potential cooled each from a melt, at 10 K/ps from 1,900 to 700 K, at no pressure. r²SCAN relaxed the cells to zero pressure, though a cube keeps a shear stress of about 1 GPa, and aged them: it put a vacancy (neutral, and +2) or a proton at each O, or a hydride beside each metal atom, relaxed, undid that and relaxed again, and kept any form that was over 0.04 eV lower with no O–O or metal–metal bond. A wider search can still find lower ones. A sputtered or ALD film isn't made so, and its structure may differ.", "known_errors": "Against PySCF's r²SCAN with all electrons in 11 small molecules, the gradients at In, Ga and Zn were on average 10 to 12% too small with the usual potentials, and 2 to 4% with semicore ones, which free the next s and p shells. With either they were about 4% too small at O, and 3% too large at H. In four cells of amorphous InGaZnO₄, semicore potentials raised In's by 10%, Ga's by 9% and Zn's by 4%. No value here is corrected for that. In five defects' cells with the usual potentials, a cutoff of 600 eV or four k-points moved an element's in r²SCAN by under 1% on average. No larger cell was tried, and no second code has repeated a film.", "lab_check": "Against seven measured couplings of Zn, Ga and O in crystalline oxides and hydroxides, r²SCAN's median miss was 20%, which misses our bar of 15%, LAK's 20% and HSE06's 18%. r²SCAN's were 20 to 26% too small at three Ga, 43% at the one Zn, and up to 17% too large at three O. With semicore potentials, which we tried afterwards, its median miss was 18%. We found none at In or H, or in a film.", "series": "Quadrupole couplings: single H atoms in oxygen vacancies in amorphous Ga–Zn oxide (Ga:Zn = 5:1)", "cell": {"name": "cell 5, site 133", "atoms_with_no_defect": "Ga60 Zn12 O102", "side_Å": 12.83, "film's_density_g/cm³": 5.2}, "charge": "−1", "hydrogen_is": "H on metal", "metals_about_the_vacant_site_in_the_perfect_film": "Ga2Zn", "atoms_within_4_Å_of_the_defect_or_described_below,_by_their_numbers_in_this_cell,_xyz_in_Å": "the vacant site: -0.67 -1.79 1.49; H 173: 0.00 0.00 0.00; Ga 56: -1.23 -0.55 2.17; Ga 11: -1.41 -0.39 -0.59; Zn 69: -1.42 -3.12 2.17; Ga 4: 0.26 -2.96 -0.03; O 97: -1.26 -2.27 -0.81; O 159: 0.86 -0.45 3.07; O 90: 2.33 0.93 0.67; O 91: -0.60 1.45 2.07; O 116: 0.03 -4.30 1.18; O 86: -1.27 0.32 -2.29; O 96: 1.87 -2.16 0.63; O 111: -2.68 0.08 0.68; Ga 17: 1.24 1.18 2.21; Ga 43: 2.04 -1.70 2.45; Ga 13: 0.46 0.04 -2.90; O 172: 1.42 -1.41 -2.23; O 162: -2.25 -0.52 3.78; O 150: 1.86 1.14 -2.35; O 155: -1.22 -3.85 3.95; Ga 35: 2.36 2.09 -0.83; O 121: -3.20 -3.89 1.71; O 123: 1.75 -3.17 3.48; O 151: -1.78 3.35 -0.02; Ga 49: -1.23 3.15 1.73; Ga 36: 0.42 -3.64 4.67; O 119: 1.19 3.63 -0.72; Ga 12: 3.12 -0.36 -2.32; Zn 68: 2.03 -4.58 2.10", "about_this_form": ["A wider search in r²SCAN has since found a lower form at this site and charge.", "Its H is bonded as at charge +1, and metals nearby trap the two further electrons. Except in Ga-rich films with no In, such forms nearly always lie over their site's form at +1 in HSE06, even with the Fermi level at the conduction edge."], "nuclei": [{"nucleus": "²H of atom 173", "is": "an H on metal", "neighbours_(and_how_many_O_each_metal_has)": "Ga at 1.58 Å (3 O); nearest O at 2.60 and 2.60 Å", "C_Q_MHz": {"r²SCAN": 0.069, "LAK": 0.072, "HSE06": 0.07}, "η": {"r²SCAN": 0.08, "LAK": 0.08, "HSE06": 0.08}}, {"nucleus": "¹⁷O of atom 111", "is": "the most changed O within 4 Å", "neighbours_(and_how_many_O_each_metal_has)": "Ga at 1.86 Å (3 O), Ga at 1.87 Å (4 O), Ga at 2.18 Å (4 O)", "from_the_defect_Å": 2.77, "in_the_perfect_film": "Ga at 1.88 Å (4 O), Ga at 1.95 Å (4 O), Ga at 1.96 Å (4 O)", "moved_from_there_Å": 0.12, "in_the_perfect_film_in_r²SCAN": {"C_Q_MHz": 5.84, "η": 0.25}, "C_Q_MHz": {"r²SCAN": 5.52, "LAK": 5.13, "HSE06": 5.69}, "η": {"r²SCAN": 0.8, "LAK": 0.81, "HSE06": 0.83}}, {"nucleus": "⁷¹Ga of atom 11", "is": "the nearest metal to an H on metal", "neighbours": "O at 1.84, 1.86 and 1.89 Å; H at 1.58 Å; nearest metal Ga at 2.77 Å", "from_the_defect_Å": 1.58, "in_the_perfect_film": "O at 1.81, 1.85, 1.88 and 1.92 Å; nearest metal Ga at 3.06 Å", "moved_from_there_Å": 1.05, "in_the_perfect_film_in_r²SCAN": {"C_Q_MHz": 17.5, "η": 0.38}, "C_Q_MHz": {"r²SCAN": 13.2, "LAK": 13.0, "HSE06": 13.5}, "η": {"r²SCAN": 0.46, "LAK": 0.43, "HSE06": 0.41}}, {"nucleus": "⁷¹Ga of atom 56", "is": "a metal with a share of the trapped electrons", "neighbours": "O at 1.91, 2.09, 2.18 and 2.27 Å; nearest metal Zn at 2.58 Å", "from_the_defect_Å": 1.52, "in_the_perfect_film": "O at 1.81, 1.88, 1.89 and 1.96 Å; nearest metal Ga at 3.03 Å", "moved_from_there_Å": 0.45, "s_electrons_gained_in_r²SCAN": 0.17, "in_the_perfect_film_in_r²SCAN": {"C_Q_MHz": -19.0, "η": 0.81}, "C_Q_MHz": {"r²SCAN": -23.1, "LAK": -24.7, "HSE06": -24.0}, "η": {"r²SCAN": 0.7, "LAK": 0.66, "HSE06": 0.67}}, {"nucleus": "⁶⁷Zn of atom 69", "is": "a metal with a share of the trapped electrons", "neighbours": "O at 1.93, 2.00 and 2.12 Å; nearest metal Ga at 2.58 Å", "from_the_defect_Å": 1.67, "in_the_perfect_film": "O at 1.89, 1.96, 2.02 and 2.02 Å; nearest metal Ga at 2.75 Å", "moved_from_there_Å": 0.41, "s_electrons_gained_in_r²SCAN": 0.06, "in_the_perfect_film_in_r²SCAN": {"C_Q_MHz": 18.0, "η": 0.7}, "C_Q_MHz": {"r²SCAN": 12.9, "LAK": 13.5, "HSE06": -13.5}, "η": {"r²SCAN": 0.99, "LAK": 1.0, "HSE06": 0.98}}], "other_atoms_within_4_Å": {"columns": "the atom (and its neighbours), its distance from the defect in Å, C_Q in MHz in the perfect film in r²SCAN, the same here in r²SCAN, LAK and HSE06, and η here in r²SCAN", "rows": ["Ga 4 (4 O, was 5 O) 2.13 14.0 -24.7 -24.8 -25.7 0.78", "O 97 (Ga2Zn) 2.42 4.80 5.36 5.09 5.50 0.35", "O 159 (Ga3Zn, was Ga2Zn) 2.57 3.60 2.00 1.93 2.16 0.65", "O 90 (Ga3) 2.60 5.57 6.09 5.76 6.28 0.08", "O 91 (Ga3) 2.60 6.08 6.30 5.91 6.49 0.38", "O 116 (Ga2Zn2) 2.63 -3.16 -3.51 -3.31 -3.68 0.53", "O 86 (Ga3) 2.64 4.39 4.00 3.74 4.16 0.26", "O 96 (Ga3) 2.71 5.72 6.26 5.97 6.38 0.45", "Ga 17 (4 O) 2.80 -24.5 -23.0 -22.9 -24.0 0.68", "Ga 43 (4 O) 2.88 19.1 13.2 13.1 13.7 0.62", "Ga 13 (4 O) 2.94 -19.3 -20.7 -20.7 -21.6 0.58", "O 172 (Ga3) 3.00 4.49 4.74 4.52 -4.89 0.99", "O 162 (Ga3) 3.06 5.85 5.60 5.26 5.78 0.19", "O 150 (Ga3) 3.20 4.22 4.50 4.23 4.65 0.98", "O 155 (GaZn2) 3.26 5.00 5.02 4.66 5.21 0.50", "Ga 35 (5 O) 3.26 20.1 19.4 19.4 19.9 0.88", "O 121 (Ga2Zn) 3.29 5.73 5.63 5.18 5.86 0.22", "O 123 (Ga2Zn) 3.43 -5.32 -5.26 -5.01 -5.44 0.79", "O 151 (Ga2Zn) 3.80 5.35 5.17 4.75 5.39 0.60", "Ga 49 (4 O) 3.80 -7.5 8.1 8.1 8.3 0.36", "Ga 36 (4 O) 3.84 9.8 -11.8 -11.9 -12.5 0.35", "O 119 (Ga3) 3.89 5.43 5.55 5.20 5.75 0.37", "Ga 12 (5 O) 3.91 22.2 20.0 20.0 20.5 0.23", "Zn 68 (4 O) 3.93 -26.0 -24.7 -24.9 -25.8 0.84"]}, "run_times": ["r²SCAN ground state, with core levels and field gradients, in VASP, 2 runs (174 atoms): 496 to 825 s each on 16 vCPUs (AMD EPYC, Intel Xeon).", "LAK ground state, with core levels and field gradients, in VASP (174 atoms): 584 s on 16 vCPUs (Intel Xeon).", "HSE06 ground state, with core levels and field gradients, in VASP (174 atoms): 4,176 s on 16 vCPUs (AMD EPYC)."]}